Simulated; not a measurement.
{"formula": "Na4USe5", "space_group": "I4/m", "property": "electric field gradients and quadrupole couplings", "method": {"name": "r²SCAN+rVV10", "program": "dft", "known_error": "In our tests on 74 crystals, 83 quadrupole couplings of various elements lay typically 10% from the measured ones, and within 25% four times in five, though small ones can be far off."}, "notes": ["The gradients are for atoms at rest. Vzz is the tensor's principal value of largest size. A coupling is the size of eQVzz/h, for the isotope's tabulated quadrupole moment Q (Stone, IAEA, INDC(NDS)-0833, 2021). A site's number counts its element's sites in the structure's order.", "Spin–orbit coupling is left out, which can move the gradients at and beside U. In our tests it moved some heavy elements' by next to nothing, and Bi's in Bi₂Se₃ by over half.", "The remaining notes are on the crystal's structure and ground state.", "With spin–orbit coupling a gap in r²SCAN+rVV10 is usually too narrow, so it needn't be nearer the real one than the gap without."], "caution": "The crystal's structure or ground state is in some doubt; see the notes after the results.", "values": {"sites": {"Na": {"Vzz_1e21_V_per_m2": 0.58, "asymmetry": 0.11, "Vzz_axis": "at right angles to c (towards a neighbouring Se)", "isotope": "23Na", "quadrupole_coupling_size_MHz": 1.47, "highest_NQR_line_MHz": 0.735}, "U": {"Vzz_1e21_V_per_m2": null}, "Se1": {"Vzz_1e21_V_per_m2": 6.31, "asymmetry": 0.0}, "Se2": {"Vzz_1e21_V_per_m2": -4.65, "asymmetry": 0.37}}}, "structure": {"cell": {"a": 9.263, "c": 5.737}, "sites": [["Na", "8h", 0.197, 0.4037, 0], ["U", "2a", 0, 0, 0], ["Se", "2b", 0, 0, 0.5], ["Se", "8h", 0.0877, 0.7276, 0]], "relaxed_in": "r²SCAN+rVV10", "starting_structure": "a calculated one from the Open Quantum Materials Database"}, "ground_state": {"method": "r²SCAN+rVV10", "program": "dft", "energy_above_hull_meV_per_atom": 52, "magnetic_order": "none"}, "notes_on_the_results": {"notes": ["In 10²¹ V/m², Vzz comes out as +29.5 (asymmetry 0.00) at U. That isn't given as a value, since the f shell may be partly filled, and this calculation can't be relied on for which of its orbitals are filled.", "Among the atoms of Na, Vzz lies along 2 different directions.", "The remaining notes are on the crystal's structure and ground state.", "At its size, the gap in r²SCAN+rVV10 is typically 20 to 40% too narrow, by our tests, and can be under half the real one."]}, "run_times": {"this_property": ["r²SCAN+rVV10 single point with electric field gradients (10 atoms, 160 k-points): 37 s on 4 vCPUs (Intel Xeon)."]}}